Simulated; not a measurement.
{"series": "The hops that limit the travel of guests with a vacancy of Se in zinc-blende ZnSe, at the charge +1", "what_changes": "the guest", "about": "These values are gathered from the members' own records, and the series may have further members that aren't given here. A pair of members is compared in the methods that have both. The methods disagree on it if two put it in opposite orders, each by more than any stated margin, and it's otherwise too close to tell if one is within that margin. Signs are counted likewise. A percentage is null where the mean size is within the margin. Agreement between methods doesn't show that they're right.", "quantities": [{"quantity": "the migration volume, in Å³", "methods_and_checks": ["Plane-wave PAW DFT, from supercells' stresses, with each method on its own lattice. This kind missed its check against measurements. The main methods missed five measured migration volumes, all small, by 93% of their mean size on average. Only one was in a host with a gap, germanium, where r²SCAN has the right sign but over twice the size. No saddle's anisotropy was checked. A migration volume can depend on the supercell's size, mostly in oxides and Ge. In r²SCAN a larger supercell changed 13 of 77 migration volumes by over 10% and 0.5 Å³, with a median of 19% among those. Ten of them were among the 32 in oxides, and two among the five in Ge."], "members": [{"member": "Cl on a site of Se paired with a vacancy of Se", "note": "The atom that moves most is Se.", "r²SCAN": 21.1, "HSE06": 21.2, "PBEsol": 21.6}, {"member": "N on a site of Se paired with a vacancy of Se", "note": "The atom that moves most is N.", "r²SCAN": 15.5, "HSE06": 17.7, "PBEsol": 13.0}], "agreement": {"margin": 0.7, "all methods": {"on_each_member's_sign": {"agree": 2, "disagree": 0}, "on_each_pair's_order": {"agree": 1, "disagree": 0}}, "HSE06 against r²SCAN": {"on_each_member's_sign": {"agree": 2, "disagree": 0}, "on_each_pair's_order": {"agree": 1, "disagree": 0}, "mean_difference": 1.15, "mean_absolute_difference_as_percent_of_the_mean_size": 6.3, "mean_absolute_difference_in_changes_between_members_as_percent_of_their_mean_size": 37.5}, "PBEsol against r²SCAN": {"on_each_member's_sign": {"agree": 2, "disagree": 0}, "on_each_pair's_order": {"agree": 1, "disagree": 0}, "mean_difference": -1.0, "mean_absolute_difference_as_percent_of_the_mean_size": 8.2, "mean_absolute_difference_in_changes_between_members_as_percent_of_their_mean_size": 53.6}}}]}